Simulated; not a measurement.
{"formula": "AgMg2InSe4", "space_group": "I-42m", "property": "Seebeck coefficient against doping and temperature", "of": {"carriers": "holes"}, "method": {"name": "Boltzmann equation at a constant relaxation time, on r²SCAN's bands with spin–orbit coupling and without rVV10", "program": "The DFT code and BoltzTraP2 26.3.1"}, "notes": ["BoltzTraP2 interpolated the bands from 109 k-points that symmetry leaves distinct, and misses further points near the edges by about 1 meV.", "Each mass is that of one parabolic band with as many holes and the same conductivity or Seebeck coefficient.", "The values without an axis are for grains of all orientations side by side.", "While one sign of carrier conducts, the coefficient depends on how the relaxation time changes with energy, and not on its length. The second set of values has scattering in proportion to the density of states, which in doped crystals missed measurements by more, nearly always falling short, and sometimes had the wrong sign.", "Doping only moves the Fermi level in the static crystal's bands, which is crude at 10²¹ per cm³. Phonon drag and polarons are left out, and whether the crystal can be so doped or so heated isn't calculated.", "The remaining notes are on the crystal's structure and ground state.", "r²SCAN+rVV10 puts Cu's and Ag's filled d levels too high, so such a compound's gap is typically 0.6 to 1.1 eV too narrow, and can close."], "caution": "Some of these results are doubtful; see the notes after them.", "structure": {"cell": {"a": 6.051, "c": 11.708}, "sites": [["Ag", "2a", 0, 0, 0], ["Mg", "4d", 0, 0.5, 0.25], ["In", "2b", 0, 0, 0.5], ["Se", "8i", 0.2457, 0.2457, 0.371]], "relaxed_in": "r²SCAN+rVV10", "starting_structure": "a calculated one from the Alexandria database"}, "values": {"net_doping_per_cm3": [1e+18, 1e+19, 1e+20, 1e+21], "seebeck_coefficient_microvolt_per_K": {"300 K": [587, 391, 211, 91], "600 K": [715, 517, 324, 156], "900 K": [778, 580, 383, 196]}, "seebeck_coefficient_with_scattering_by_density_of_states_microvolt_per_K": {"300 K": [475, 283, 122, 25], "600 K": [607, 410, 220, 68], "900 K": [679, 485, 290, 116]}, "seebeck_coefficient_by_axis_microvolt_per_K": {"a": {"300 K": [586, 390, 210, 91], "600 K": [716, 518, 325, 158], "900 K": [780, 582, 385, 199]}, "c": {"300 K": [590, 393, 211, 89], "600 K": [713, 515, 321, 152], "900 K": [771, 573, 376, 189]}}, "conductivity_over_relaxation_time_1e18_per_ohm_m_s": {"300 K": [0.022, 0.22, 2.1, 17], "600 K": [0.017, 0.17, 1.7, 15], "900 K": [0.014, 0.14, 1.3, 12]}, "conductivity_over_relaxation_time_by_axis_1e18_per_ohm_m_s": {"a": {"300 K": [0.024, 0.24, 2.3, 19], "600 K": [0.019, 0.19, 1.9, 16], "900 K": [0.015, 0.15, 1.5, 13]}, "c": {"300 K": [0.018, 0.18, 1.7, 14], "600 K": [0.014, 0.14, 1.4, 12], "900 K": [0.011, 0.11, 1.1, 9.4]}}, "undoped_seebeck_coefficient_microvolt_per_K": {"900 K": -749}, "undoped_seebeck_coefficient_with_scattering_by_density_of_states_microvolt_per_K": {"900 K": -897}, "undoped_seebeck_coefficient_by_axis_microvolt_per_K": {"a": {"900 K": -736}, "c": {"900 K": -778}}, "undoped_conductivity_over_relaxation_time_1e18_per_ohm_m_s": {"900 K": 0.00026}, "undoped_conductivity_over_relaxation_time_by_axis_1e18_per_ohm_m_s": {"a": {"900 K": 0.00027}, "c": {"900 K": 0.00024}}, "undoped_carriers_of_each_sign_per_cm3": {"900 K": 1800000000000000.0}, "fermi_level_below_the_valence_band_top_eV": {"300 K": [-0.1, -0.04, 0.03, 0.15], "600 K": [-0.28, -0.16, -0.04, 0.11], "900 K": [-0.5, -0.32, -0.14, 0.06]}, "conductivity_mass_in_electron_masses": {"300 K": [1.3, 1.3, 1.3, 1.6], "600 K": [1.6, 1.6, 1.7, 1.9], "900 K": [2.1, 2.1, 2.1, 2.4]}, "seebeck_mass_in_electron_masses": {"300 K": [2.1, 2.1, 2.3, 3.2], "600 K": [2.8, 2.8, 2.9, 3.2], "900 K": [3.0, 3.0, 3.0, 3.1]}, "highest_power_factor_over_relaxation_time_1e10_W_per_m_K2_s": {"300 K": 14, "600 K": 36, "900 K": 46}, "doping_at_that_power_factor_per_cm3": {"300 K": 1e+21, "600 K": 1e+21, "900 K": 1e+21}, "seebeck_coefficient_at_that_power_factor_microvolt_per_K": {"300 K": 91, "600 K": 156, "900 K": 196}, "with_a_coefficient_of_at_least_100_microvolt_per_K": {"highest_power_factor_over_relaxation_time_1e10_W_per_m_K2_s": {"300 K": 14}, "doping_at_that_power_factor_per_cm3": {"300 K": 8e+20}, "seebeck_coefficient_at_that_power_factor_microvolt_per_K": {"300 K": 101}}, "gap_of_these_bands_eV": 1.66}, "ground_state": {"method": "r²SCAN+rVV10", "program": "dft", "energy_above_hull_meV_per_atom": 17, "magnetic_order": "none"}, "notes_on_the_results": {"notes": ["The bands have a gap of 1.66 eV, against a gap of 1.74 eV without spin–orbit coupling.", "Within 0.3 eV of their top, the valence bands have maxima at Γ (one valley), at Γ (one valley, 0.03 eV lower), at Γ (one valley, 0.24 eV lower) and at the zone-boundary point k = (0.5, 0.5, 0) (one valley, 0.29 eV lower). Here k is in the reciprocal axes of the conventional cell. Valleys with a barrier of under 15 meV between them count as one.", "The undoped values hang on the gap, and the coefficient above all on the assumption that electrons and holes have the same relaxation time. At 900 K they hold only for a perfect crystal, since a real one's defects can outnumber so few carriers. At 900 K the coefficient can be tens of μV/K off, since the sums count no state over 18 kT from the Fermi level. At 300 and 600 K the gap is too wide for the sums to give them.", "The highest power factor is sought among the dopings of 10¹⁷ to 10²¹ per cm³ that give the coefficient the carriers' own sign, and leave the Fermi level within 0.5 eV of the gap. At 300, 600 and 900 K it is still rising at one of those limits. At 300 K its coefficient is under 100 μV/K in size, so the carriers' own conduction of heat would leave a poor thermoelectric."], "on_the_method": {"known_error": "In our only tests with gaps over 1 eV in r²SCAN, on three oxides and TiCoSb, whose gaps reach 2.2 eV, it fell short of all 14 measured coefficients, typically by a third."}}, "run_times": {"this_property": ["r²SCAN single point, 2 runs (8 atoms): 8 s (75 k-points) and 13 s (200 k-points) on 4 vCPUs (AMD EPYC).", "r²SCAN single point with band energies, 2 runs (8 atoms, 75 k-points): 8 s (bands at 3 k-points) and 15 s (bands at 49 k-points) on 4 vCPUs (AMD EPYC).", "r²SCAN+SOC single point with band energies, 3 runs (8 atoms, 75 k-points): from 14 s (bands at 27 k-points) to 32 s (bands at 95 k-points) on 16 vCPUs (AMD EPYC), summing to 61 s.", "r²SCAN+SOC single point with band energies (8 atoms, 75 k-points, bands at 3 k-points): 25 s on 4 vCPUs (AMD EPYC).", "BoltzTraP2, band interpolation and Boltzmann transport (8 atoms, 10 bands, 109 irreducible k-points): 9 s on 4 vCPUs (AMD EPYC).", "BoltzTraP2, band interpolation and search for valleys (8 atoms, 10 bands, 109 irreducible k-points): 9 s on 4 vCPUs (AMD EPYC).", "Together these used 22 vCPU-minutes."]}}